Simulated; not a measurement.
{"formula": "RbCuHg2I6", "space_group": "P1", "property": "relaxed structure and formation energy", "method": {"name": "r²SCAN+rVV10", "program": "dft"}, "notes": ["The values with spin–orbit coupling rest on a further run, with no atom moved. All the others leave it out.", "The hull is built from a list of measured and predicted phases of these elements, in the same method. Most of those were relaxed by a learned potential and then loosely by DFT, which in a few left the potential's cell as it was.", "In our tests the cohesive energies of 22 transition metals missed by 0.4 eV per atom on average, and a compound carries its elements' errors in proportion.", "A label such as Hg1 counts that element's sites, in the structure's order.", "The formation energy is relative to bcc Rb, fcc Cu, solid Hg and solid I₂.", "Our list of phases has no other structure of this formula, so none was compared.", "r²SCAN binds monovalent Cu in halides too weakly against divalent Cu and the metal, by 0.3 to 0.5 eV for each Cu atom in our tests against measurement. So it makes the real CuCl, CuBr and CuI unstable, and halides with less Cu too stable.", "r²SCAN+rVV10 puts Cu's and Ag's filled d levels too high, so such a compound's gap is typically 1 to 2 eV too narrow, and can close."], "caution": "Some of these results are doubtful; see the notes after them.", "values": {"formation_energy_eV_per_atom": -0.546, "energy_above_hull_meV_per_atom": 43, "cohesive_energy_eV_per_atom": 2.06, "band_gap_eV": 1.3, "gap_is_direct": true, "least_direct_gap_eV": 1.3, "density_g_per_cm3": 5.31, "volume_Å3_per_atom": 41.03, "magnetic_order": "none", "formation_energy_with_spin_orbit_eV_per_atom": -0.538, "band_gap_with_spin_orbit_eV": 1.24, "least_direct_gap_with_spin_orbit_eV": 1.24, "dimensions_of_bonding": 3, "is_polar": true, "nearest_neighbours_Å": {"Cu–I": 2.53, "Hg–I": 2.68, "Rb–I": 3.57}, "neighbours": {"Rb": "7 I at 3.57 to 3.96 Å [2 more I at 4.62 to 4.73 Å]", "Cu": "4 I at 2.53 to 2.67 Å [CuI₄ tetrahedron, angles 99 to 120°]", "Hg1": "4 I (2 at 2.68 to 2.73 and 2 at 3.06 to 3.20 Å, the nearest two 143° apart) [HgI₄, with angles of 87 to 143°]", "Hg2": "4 I at 2.75 to 2.98 Å [HgI₄, with angles of 96 to 138°]", "I1": "1 Cu at 2.67 Å, 2 Hg at 2.98 and 3.20 Å and 1 Rb at 3.59 Å", "I2": "1 Hg at 2.68 Å and 2 Rb at 3.84 and 3.96 Å", "I3, I4 and I5": "1 Cu at 2.53 to 2.58 Å, 1 Hg at 2.73 to 2.85 Å (Cu–I–Hg 88 to 120°) and 1 Rb at 3.57 to 3.75 Å", "I6": "2 Hg at 2.75 and 3.06 Å (89° apart) and 1 Rb at 3.83 Å"}, "shortest_distances_of_other_pairs_Å": {"Cu–Hg": 3.67}, "lowest_mixture_of_other_formulas": [{"formula": "RbHgI3", "space_group": "P2_1/c", "share_of_atoms": 0.5, "formation_energy_eV_per_atom": -0.901, "structure_is_from": "Alexandria"}, {"formula": "HgI2", "space_group": "Cmc2_1", "share_of_atoms": 0.3, "formation_energy_eV_per_atom": -0.332, "structure_is_from": "the Materials Project"}, {"formula": "Cu4I5", "space_group": "I-4", "share_of_atoms": 0.18, "formation_energy_eV_per_atom": -0.215, "structure_is_from": "OQMD"}, {"formula": "Cu", "share_of_atoms": 0.02}], "energy_above_that_mixture_meV_per_atom": 43}, "structure": {"cell": {"a": 8.169, "b": 8.135, "c": 7.574, "alpha": 80.35, "beta": 70.88, "gamma": 59.63}, "sites": [["Rb", "1a", 0, 0, 0], ["Cu", "1a", 0.4423, 0.3259, 0.7268], ["Hg", "1a", 0.2328, 0.2474, 0.4082], ["Hg", "1a", 0.7289, 0.7062, 0.6832], ["I", "1a", 0.0644, 0.4083, 0.8245], ["I", "1a", 0.1308, 0.974, 0.45], ["I", "1a", 0.459, 0.569, 0.8793], ["I", "1a", 0.5428, 0.3069, 0.3687], ["I", "1a", 0.5811, 0.0124, 0.9123], ["I", "1a", 0.899, 0.6186, 0.3097]], "relaxed_in": "r²SCAN+rVV10", "before_relaxation": {"source": "a calculated one from the Alexandria database", "space_group": "P1", "cell": {"a": 8.275, "b": 8.28, "c": 8.362, "alpha": 81.28, "beta": 71.32, "gamma": 60.27}, "sites": [["Rb", "1a", 0, 0, 0], ["Cu", "1a", 0.4612, 0.353, 0.6184], ["Hg", "1a", 0.2641, 0.2783, 0.295], ["Hg", "1a", 0.7792, 0.6759, 0.6337], ["I", "1a", 0.1175, 0.3629, 0.723], ["I", "1a", 0.3056, 0.937, 0.2707], ["I", "1a", 0.4699, 0.5861, 0.7823], ["I", "1a", 0.545, 0.3758, 0.2883], ["I", "1a", 0.7083, 0.0268, 0.7171], ["I", "1a", 0.9116, 0.6063, 0.2658]]}}, "notes_on_the_results": {"notes": ["DFT reaches this structure both by itself and after a learned potential has taken the relaxation's first steps. No distortion of lower symmetry was looked for, except any that an order of spins or orbitals brings, so the crystal may be unstable against one.", "The crystal's relaxation moved far from the starting structure.", "Through its 4 I, Cu shares an edge with 1 Hg, and corners with 3 Hg. Through its 4 I, Hg1 shares edges with 1 Cu and 1 Hg. Through its 4 I, Hg2 shares an edge with 1 Hg, and corners with 3 Cu. That count leaves out Rb.", "No moments survive from a start with parallel spins.", "The band gap is direct, at Γ."], "on_the_method": {"known_error": "On compounds with a large volume per atom in our tests, it missed measured formation enthalpies by 0.06 eV per atom and volumes by 1.7% on average. Its competing phases and elements may have used any of our builds. Put on one zero, their energies agreed within 0.13 meV per atom in nine of ten, but about one magnetic run in fifty ended in another state."}}, "run_times": {"relaxation_and_ground_state": ["The learned potential PET-MAD, first guess at the structure, which DFT may not use (10 atoms): 16 s on 4 vCPUs (AMD EPYC).", "r²SCAN+rVV10 single point, 2 runs (10 atoms, 3×3×3 k-mesh, spin-polarised): 13 to 20 s each on 16 vCPUs (Intel Xeon).", "r²SCAN+rVV10 single point (10 atoms, 3×3×3 k-mesh): 37 s on 4 vCPUs (Intel Xeon).", "r²SCAN+rVV10 relaxation, 4 runs (10 atoms): from 17 s (3×3×3 k-mesh, 2 steps) to 41 s (120 k-points, 2 steps) on 16 vCPUs (Intel Xeon), summing to 2.2 min.", "r²SCAN+rVV10 single point with band energies (10 atoms, 3×3×3 k-mesh, bands at 124 k-points): 44 s on 16 vCPUs (Intel Xeon).", "r²SCAN+rVV10 single point with band energies (10 atoms, 3×3×3 k-mesh, bands at 7 k-points): 42 s on 4 vCPUs (Intel Xeon).", "r²SCAN+rVV10+SOC single point with band energies (10 atoms, 3×3×3 k-mesh, bands at 13 k-points): 45 s on 16 vCPUs (Intel Xeon).", "Together these used 74 vCPU-minutes."]}}